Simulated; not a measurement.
{"formula": "DyVO4", "space_group": "I4_1/amd", "property": "the gap in a hybrid that is tuned to an exact condition in this crystal", "method": {"name": "an optimally tuned hybrid, starting from the crystal as relaxed in r²SCAN", "program": "Our DFT code; Quantum ESPRESSO 7.5 and the patched development version 8.0dev_s227 for the tuning; Wannier90 4.0.3", "run_in": "an optimally tuned hybrid", "in_general": "It is a PBE-based variant of Wing et al.'s hybrid (arXiv:2012.03278). Exact exchange has a share 1/ε∞ at long range. At short range it is tuned until removing an electron from a valence Wannier function costs its level's depth. Elements beyond Ni bring spin–orbit coupling. On 16 simple solids' measured cells, ours missed measured gaps by 0.13 eV on average, 0.4 at worst, allowing for omitted zero-point motion. Quantum ESPRESSO gives the energies, Wannier90 the function, pydefect the images' term and our DFT code the bands. Our own scripts find the share and the function's level and spread, and take spin–orbit coupling and off-mesh edges from a simpler hybrid.", "caveats": ["With r²SCAN's permittivity in place of a hybrid's, this version's gaps lay 0.1 eV under the published method's on average in 16 solids, and 0.3 eV under at most.", "Our PAW files hold the 4f electrons of Dy in the core, as those of a trivalent ion, so its 4f moments and levels are left out unless a method treats that shell by name."]}, "notes": ["The crystal as relaxed in r²SCAN was calculated, with no atom moved, in a hybrid based on PBE whose share of exact exchange changes smoothly with the distance between electrons, from one value to another, and is half-way at 1.3 Å. That distance, set by a range parameter of 0.2 per bohr, is held fixed. Quantum ESPRESSO and Wannier90 tuned the share, and our DFT code gave the bands.", "The share at short range was tuned on a Wannier function of the topmost isolated valence bands (12 per formula unit), the one whose mean level was highest in a first trial. Its centre is at O, and its spread is 1.05 Å².", "The 4f electrons of Dy are held in the core, so this is the gap between the other bands, and any 4f level inside it is missed. The hybrid's stated error wasn't measured on such crystals.", "Our DFT code can't include spin–orbit coupling with that core."], "values": {"band_gap_by_the_optimally_tuned_hybrid_in_eV": 5.15, "excess_of_the_least_direct_gap_over_the_band_gap_by_the_optimally_tuned_hybrid_in_eV": 0, "tuned_share_of_exact_exchange_at_short_range_in_%": 22.8, "spread_of_the_Wannier_function_that_it's_tuned_on_in_Å²": 1.05}, "structure": {"origin_choice": 2, "cell": {"a": 7.121, "c": 6.269}, "sites": [["Dy", "4a", 0, 0.75, 0.125], ["V", "4b", 0, 0.25, 0.375], ["O", "16h", 0, 0.066, 0.2007]], "relaxed_in": "r²SCAN", "starting_structure": "a measured one from the Crystallography Open Database"}, "notes_on_the_results": {"notes": ["At long range the share is 25.0%, the inverse of the electronic permittivity, which by perturbation theory in r²SCAN is 3.99, the mean of the principal values 3.73, 3.73 and 4.51.", "In exact theory, taking an electron out of the highest filled level costs just that level's depth. A solid's bands are too spread out to show whether a hybrid obeys this, so it is asked of the function. In a cell of 48 atoms, with 0.61 eV added for the hole's periodic images, taking the electron out cost 0.03 eV more than the depth at a share of 22%, and 0.30 eV less than the depth at a share of 30%. A straight line through those gives the tuned share, 22.8%. An error of a tenth in the images' term would move that by 1.5 points.", "Band gap in the tuned hybrid, without spin–orbit coupling: 5.15 eV, direct, at Γ."]}, "run_times": {"this_calculation": ["Our DFT code, r²SCAN DFPT permittivity and Born charges with their ground state (12 atoms, 4×4×4 k-mesh): 60 s on 4 vCPUs (Intel Xeon).", "pydefect, image-charge correction: 2 s on 4 vCPUs (AMD EPYC).", "Our DFT code, PBE-based global hybrid single point with band energies (12 atoms, 32 k-points, bands at 1 k-point): 14 s on 16 vCPUs (AMD EPYC).", "Our DFT code, range-separated hybrid single point (12 atoms, 32 k-points): 9 s on 16 vCPUs (AMD EPYC)."]}}